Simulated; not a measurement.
{"formula": "C18H30N4S2", "space_group": "P-1", "property": "effective masses", "method": {"name": "r²SCAN+rVV10 without spin–orbit coupling or phonons, as the bare bands' conductivity masses, averaged over each edge's carriers at 300 K", "program": "The DFT code and BoltzTraP2 26.3.1"}, "notes": ["A carrier's mass is the harmonic mean over directions.", "The distance to the next band is the least at one k-point, among the states within 0.1 eV of the edge.", "Values are capped at 50 mₑ. A heavier mass is only rough, and the interpolation's noise can make it far too light.", "Coordinates of k are in the reciprocal axes of the conventional cell.", "The remaining notes are on the crystal's structure and ground state.", "In a crystal of molecules, the gap in r²SCAN+rVV10 was typically 35 to 45% narrower than by G₀W₀ in our tests."], "caution": "Some of these results are doubtful; see the notes after them.", "structure": {"cell": {"a": 6.224, "b": 9.089, "c": 9.155, "alpha": 82.51, "beta": 75.27, "gamma": 76.26}, "sites": [["C", "2i", 0.0197, 0.2044, 0.1052], ["C", "2i", 0.0414, 0.573, 0.4938], ["C", "2i", 0.2343, 0.7247, 0.8666], ["C", "2i", 0.2714, 0.5514, 0.8961], ["C", "2i", 0.2596, 0.8426, 0.5903], ["C", "2i", 0.3389, 0.7871, 0.9738], ["C", "2i", 0.3503, 0.7616, 0.7055], ["C", "2i", 0.374, 0.2436, 0.4918], ["C", "2i", 0.42, 0.9039, 0.313], ["H", "2i", 0.0204, 0.6129, 0.6047], ["H", "2i", 0.0481, 0.0808, 0.1249], ["H", "2i", 0.1023, 0.2468, 0.1783], ["H", "2i", 0.1026, 0.2317, -0.0124], ["H", "2i", 0.0889, 0.8991, 0.5841], ["H", "2i", 0.2197, 0.5579, 0.4334], ["H", "2i", 0.1992, 0.5202, 1.0149], ["H", "2i", 0.1911, 0.5036, 0.8256], ["H", "2i", 0.2593, 0.7567, 0.0913], ["H", "2i", 0.3118, 0.9109, 0.9575], ["H", "2i", 0.2525, 0.9024, 0.2978], ["H", "2i", 0.4528, 0.5004, 0.8701], ["H", "2i", 0.4515, 0.1643, 0.7709], ["H", "2i", 0.4442, 1.0204, 0.2967], ["H", "2i", 0.5212, 0.74, 0.9544], ["N", "2i", 0.4191, 0.291, 0.347], ["N", "2i", 0.4367, 0.8371, 0.4634], ["S", "2i", 0.107, 0.2762, 0.618]], "relaxed_in": "r²SCAN+rVV10", "starting_structure": "a measured one from the Crystallography Open Database"}, "values": {"electron_mass_mₑ": 2.2, "electron_masses_by_direction_mₑ": {"at 2° from [1−10]": 0.93, "at 22° from [110]": 4.3, "at 2° from the normal to the ab plane": 16}, "electron_density_of_states_mass_mₑ": 3.0, "effective_density_of_conduction_states_at_300_K_per_cm3": 1.3e+20, "conduction_bottom_at": "zone-boundary point k = (0.5, 0, 0)", "distance_to_the_next_conduction_band_eV": 0.2, "hole_mass_mₑ": 4.5, "hole_masses_by_direction_mₑ": {"at 6° from [1−10]": 1.7, "at 17° from [110]": 17, "at 4° from the normal to the ab plane": "over 50"}, "hole_density_of_states_mass_mₑ": 7.3, "effective_density_of_valence_states_at_300_K_per_cm3": 5e+20, "valence_top_at": "zone-boundary point k = (0, 0.5, 0.5)", "distance_to_the_next_valence_band_eV": 0.14}, "ground_state": {"method": "r²SCAN+rVV10", "program": "dft", "energy_above_hull_meV_per_atom": 133, "magnetic_order": "none"}, "notes_on_the_results": {"notes": ["Holes, whose edge lies at the zone-boundary point k = (0, 0.5, 0.5): 1.67 mₑ at 6° from [1−10], 17.1 at 17° from [110] and 89 at 4° from the normal to the ab plane, with a harmonic mean of 4.49. Their density-of-states mass, with all bands and valleys, is 7.34 mₑ. At the edge's own wavevector, the next band lies 0.25 eV lower. Among the states within 0.1 eV of the edge, that vertical distance falls to about 0.14 eV.", "The remaining notes are on the crystal's structure and ground state.", "Its volume ends 8% smaller than in the measured structure from which it began. The calculation leaves out thermal and zero-point expansion."], "on_the_method": {"known_error": "We have no test on crystals of molecules or on bands as narrow as its holes', whose masses depend strongly on the functional, and whose real carriers often hop as small polarons."}}, "run_times": {"this_property": ["r²SCAN+rVV10 single point with band energies, 5 runs (54 atoms, 24 k-points): from 15 s (bands at 64 k-points) to 29 s (bands at 320 k-points) on 16 vCPUs (AMD EPYC), summing to 1.9 min.", "BoltzTraP2, band interpolation and Boltzmann transport (54 atoms, 5 bands, 581 irreducible k-points): 6 s on 4 vCPUs (AMD EPYC).", "Together these used 31 vCPU-minutes."]}}